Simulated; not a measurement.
{"title": "HF breaking the Si–N back bond (to *N) of (*N)₂(*NH)SiH, with H₂O as the proton's relay, on β-Si₃N₄(0001) with 6.0 Si–H and 6.0 NH per nm²", "sort": "cleavage of a back bond", "process": "chemical etching, by neutral molecules or atoms in a vacuum, with no ions, light or solvent", "equation": "(*N)₂(*NH)SiH + HF(g) + H₂O(g) → (*N)(*NH)SiHF + *NH + H₂O(g)", "notation": "A star marks an atom that is bound to the rest of the solid, a dot a dangling bond, and (g) one molecule or atom in the gas.", "surface": "β-Si₃N₄(0001) with 6.0 Si–H and 6.0 NH per nm².", "molecules": ["HF, hydrogen fluoride", "H₂O, water"], "series": [{"series": "A molecule breaks one of a surface atom's bonds (the etchant: HF; the surface: β-Si₃N₄(0001) with 6.0 Si–H and 6.0 NH per nm²; the site: 1; the bond: to *N (a back bond); the atom's end groups: H; the atom's bonds to the solid: 3)", "what_changes": "the proton's relay", "here": "H₂O"}, {"series": "A molecule breaks one of a surface atom's bonds (the etchant: HF; the proton's relay: H₂O; the surface: β-Si₃N₄(0001) with 6.0 Si–H and 6.0 NH per nm²; the site: 1; the atom's end groups: H; the atom's bonds to the solid: 3; the kind of bond: one to the solid)", "what_changes": "the bond", "here": "to *N (a back bond)"}, {"series": "A molecule breaks one of a surface atom's bonds (the etchant: HF; the proton's relay: H₂O; the atom's end groups: H; the atom's bonds to the solid: 3; the kind of bond: one to the solid)", "what_changes": "the surface and its site, and where an atom has unlike bonds the one that breaks", "here": "β-Si₃N₄(0001) with 6.0 Si–H and 6.0 NH per nm²; site 1; (*N)₂(*NH)SiH; bond to *N (a back bond)"}], "method": {"slab": "The slab was cut from the bulk crystal, with five atomic planes. Its lowest layers are held at the bulk's places, and their cut bonds are capped with H. Its top was annealed with the learned potential PET-MAD-S 1.6, and r²SCAN+rVV10 then chose among several forms. For this record DFT relaxed all but the 60 held atoms of the slab's 141 (Si₄₅N₆₀H₃₆), in a periodic cell of 13.16 by 13.16 Å at 120° (1.50 nm²) that is 25 Å high. The cell's sides and the held atoms' places were set beforehand, with our DFT code, another plane-wave PAW code.", "dft": "Plane-wave PAW DFT in VASP 6.6.1, with a cutoff of 500 eV, the Γ point alone, Gaussian smearing of 0.01 eV and a dipole correction. Each gas is one molecule in a box, at the same cutoff. The PAW datasets are VASP's F_GW_new, H_GW, N_GW_new, O_GW_new and Si, whose projectors are applied in real space on slabs. Structures were converged on r²SCAN+rVV10's own forces, to 0.03 eV/Å unless a doubt says otherwise, by our optimiser, in which a learned potential only chooses the next point. Each energy is then a single point from a fresh start, with its total moment held at a whole number. Where a closed shell on a slab had orbitals that polarise easily, or a narrow gap, a start with opposed moments was tried too, and a triplet if that won, if the gap was narrow or, in r²SCAN+rVV10, if one atom had filled and empty levels close together. A molecule with a small gap was tried at other total moments. Other methods began from r²SCAN+rVV10's moments, and on a slab kept an open shell's total. The lowest state is given, and that search can miss a lower one. The values in HSE06-D3(BJ), rev-vdW-DF2 and RPBE are such single points on r²SCAN+rVV10's structures, and not those methods' own minima or saddles. RPBE has no dispersion term, so can put a state that dispersion binds, as it does a large adsorbed molecule, far too high. Short launches in RPBE start each run, seed its spins, and print the charges of r²SCAN+rVV10's orbitals, which they then hold still. Their energies and forces, of which VASP can warn, aren't used. HSE06's exact exchange is on VASP's coarser grid (PRECFOCK = Fast), which by an estimate puts about 1% of such cases off by 0.02 to 0.05 eV, or over 10% of a small value.", "search": "Paths were searched with the potential PET-MAD (PET-MAD-S 1.6, learned from r²SCAN without spin), with D3(BJ) added. From 2 choices of reacting atoms it relaxed 173 poses with the bonds half made, tried to climb from 25 of them to saddles, and drove the bonds from 16 other starts, and found 15 paths, repeats included. 5 of the lowest paths were then tried in DFT. The record gives one that runs downhill from the gas if there is one, and otherwise the lowest, preferring those without side reactions. Each saddle has a negative curvature in DFT, and was followed down on both sides. A lower path, or another reaction altogether, may exist. Any barrier between the gas and the path's start wasn't searched for in DFT. Beside those counts, a second search from 35 new starts, with another learned potential, offered DFT two further paths. The lowest product was also sought by a second search, from new starts. Adsorbed forms were then sought again, by 236 relaxations on PET-MAD, this time also keeping those in which a proton passes to a base. DFT relaxed none of the new forms.", "clusters": "A value “on a cluster” is the slab's in HSE06-D3(BJ), plus the named method's less HSE06-D3(BJ)'s on H14FN3OSi3, which is cut from each structure around the reacting atoms, with H on its 7 cut bonds. A gas is its own cluster. Those runs are PySCF's, all-electron and scalar-relativistic (X2C), with density fitting and no counterpoise correction. The functionals are in x2c-TZVPPall with added diffuse functions, and the VV10 and rVV10 terms are evaluated on densities that were converged without them. CCSD(T) is on restricted Hartree–Fock orbitals in x2c-TZVPPall, with a frozen core, and without the empty natural orbitals that MP2 and HSE06 hardly fill. MP2 adds those orbitals and the step to x2c-QZVPPall with diffuse functions, without extrapolating. Whatever the cluster leaves out, such as most of a molecule's binding by dispersion, stays the hybrid's. As a test of the cut, the change from r²SCAN+rVV10 to HSE06-D3(BJ) in the barrier differs by 0.03 eV between cluster and slab, or 3% of that value. In six steps of deposition, ωB97M-V's values on a cluster lay a mean 0.07 eV (6%) from its values on the whole slab in our DFT code, mostly binding more, and 0.19 eV (25%) for one adsorption.", "zero_point_terms": "They are harmonic, from the vibrations of 15 atoms at and around the reacting bonds, with all the others held. DFT's are from central differences of 0.03 Å, which soften the turning of an X–H, so that a free H₂'s or HF's reads up to about 200i cm⁻¹. "}, "known_errors": ["Where 17 saddles from the same search were set against experiments, mostly for small molecules on silicon and metals, r²SCAN+rVV10's energy from the gas was off by 0.38 eV on average (70% of their mean size), and too low in 16. Against seven measured activation energies of eliminations from silanes, halodisilanes and germanes in the gas, r²SCAN+rVV10 with zero-point terms was off by 0.18 eV on average (8%), and missed our mark on the changes between like reactions (0.28 eV off, or about 100% of their mean size). On those molecules ωB97M-V (7%) and CCSD(T) (5%) met our marks. The highest step of one atom's removal didn't predict the measured activation energies of eight whole etches of Si and SiO₂, and missed our mark. Three of those, all by halogens or their atoms, had a stage for which no path to a stable product was found, and the other five were off by 0.8 eV on average (about 80%). These checks, and any counts of repeated searches, are from calculations in our DFT code, another code. The quickest 26 of 28 steps that were searched afresh in both codes had the same sort of outcome, though in one a search found only a part of the path. Their r²SCAN+rVV10 barriers and other energies differed by a mean 0.018 eV (under 2%), and by at most 0.05 eV but for two reaction energies (0.13 and 0.28 eV), whose searches probably found different products. The other 2 weren't compared.", "In a random 44 steps with a whole barrier, a harder search from another seed moved that by a mean 0.04 eV (3%), and lowered no highest saddle by over 0.05 eV, but in two it found only a barrier 0.3 or 0.5 eV (5 or 48%) higher. Of eight with a partial or stray path, it lowered one by 1.05 eV (75% of those barriers' mean). Of 11 with no barrier, it gave a saddle in one. ", "Energies are electronic ones, extrapolated to no smearing, with no zero-point, thermal or entropy terms and no spin–orbit coupling. They hold for this slab and coverage, and the slab's size wasn't varied for this case.", "A lower adsorbed form may still lie nearby. "], "doubts": ["The crystal's own narrow channels run straight through the slab, to its held back."], "reacting_bonds": {"mechanism_searched": "The reacting Si atom gains F, and the N atom from which it parts gains H. The proton goes by way of H₂O, which takes it and gives up one of its own.", "site_and_mechanism": "by a relay", "bonds_to_form": ["Si85–F142", "O144–H143", "N94–H145"], "bonds_to_break": ["F142–H143", "O144–H145", "Si85–N94"]}, "outcome": "Two saddles were found on the path.", "values": [{"quantity": "barrier", "definition": "The energy of saddle 2 less that of the adsorbed complex. It's the path's largest rise from a minimum to a later saddle. The path itself starts 0.04 eV above the latter, and no barrier between those two was calculated.", "eV": {"r²SCAN+rVV10": 0.95, "CCSD(T) on a cluster": 1.02, "HSE06-D3(BJ)": 1.03, "rev-vdW-DF2": 0.89, "RPBE": 0.93, "ωB97M-V on a cluster": 0.93}, "agreement": "The slab's 3 methods with dispersion span 0.14 eV, or 15% of r²SCAN+rVV10's value.", "zero_point_term_to_add_eV": {"r²SCAN+rVV10": 0.01}}, {"quantity": "saddle's energy from the gas", "definition": "The energy of saddle 2 less that of the reactants apart. It's negative where the saddle lies below the gas's level.", "eV": {"r²SCAN+rVV10": -0.1, "CCSD(T) on a cluster": 0.17, "HSE06-D3(BJ)": 0.08, "rev-vdW-DF2": -0.03, "RPBE": 0.61, "ωB97M-V on a cluster": 0.03}, "agreement": "The slab's 3 methods with dispersion disagree on the sign, and span 0.18 eV. RPBE, without dispersion, has the opposite sign to r²SCAN+rVV10. CCSD(T) on a cluster has the opposite sign to r²SCAN+rVV10.", "zero_point_term_to_add_eV": {"r²SCAN+rVV10": 0.2}}, {"quantity": "reverse barrier", "definition": "The energy of saddle 2 less that of the path's end. It's the largest such rise on the way back from the path's end.", "eV": {"r²SCAN+rVV10": 0.3, "CCSD(T) on a cluster": 0.38, "HSE06-D3(BJ)": 0.29, "rev-vdW-DF2": 0.16, "RPBE": 0.1, "ωB97M-V on a cluster": 0.33}, "agreement": "The slab's 3 methods with dispersion span 0.14 eV, or 47% of r²SCAN+rVV10's value.", "zero_point_term_to_add_eV": {"r²SCAN+rVV10": 0.02}}, {"quantity": "largest rise", "definition": "Each method's own largest rise from one state to a later one, between the reactants and the products, among the states that it calculated. In r²SCAN+rVV10 it's from the adsorbed complex to the products apart. In r²SCAN+rVV10 its surface after the step lies 0.43 eV above the lowest product found, so a better way to the gas may need up to that much less.", "eV": {"r²SCAN+rVV10": 0.96, "CCSD(T) on a cluster": 1.02, "HSE06-D3(BJ)": 1.03, "rev-vdW-DF2": 1.01, "RPBE": 0.93, "ωB97M-V on a cluster": 0.93}, "agreement": "The slab's 3 methods with dispersion span 0.07 eV, or 7% of r²SCAN+rVV10's value.", "zero_point_term_to_add_eV": {"r²SCAN+rVV10": -0.07}}, {"quantity": "adsorption energy", "definition": "The energy of the adsorbed complex less that of the reactants apart. It's negative where the gas binds, before it reacts. Only places near the reacting sites were searched.", "eV": {"r²SCAN+rVV10": -1.05, "CCSD(T) on a cluster": -0.85, "HSE06-D3(BJ)": -0.95, "rev-vdW-DF2": -0.93, "RPBE": -0.32, "ωB97M-V on a cluster": -0.9}, "agreement": "The slab's 3 methods with dispersion agree on the sign, and span 0.12 eV, or 11% of r²SCAN+rVV10's value. RPBE, without dispersion, has the same sign as r²SCAN+rVV10.", "zero_point_term_to_add_eV": {"r²SCAN+rVV10": 0.19}}, {"quantity": "reaction energy", "definition": "The energy of the products apart less that of the reactants apart. It's negative where the step releases energy. The surface after was relaxed from this path's end, and may not be in its lowest form.", "eV": {"r²SCAN+rVV10": -0.09, "CCSD(T) on a cluster": 0.07, "HSE06-D3(BJ)": 0.06, "rev-vdW-DF2": 0.08, "RPBE": 0.58, "ωB97M-V on a cluster": 0.01}, "agreement": "The slab's 3 methods with dispersion disagree on the sign, and span 0.17 eV. RPBE, without dispersion, has the opposite sign to r²SCAN+rVV10. CCSD(T) on a cluster has the opposite sign to r²SCAN+rVV10.", "zero_point_term_to_add_eV": {"r²SCAN+rVV10": 0.12}}, {"quantity": "reaction energy to the lowest product found", "definition": "The same equation's energy, to the lowest product of a separate search over sites and conformers, which a learned potential proposed and DFT relaxed. No path to that product was calculated. This case's series take this value. Its route or site: by a relay. In it N79 is bonded to H145, Si43 and Si67; Si85 is bonded to H133, F142, N99 and N94; F142 is bonded to Si85; H145 is bonded to N79.", "eV": {"r²SCAN+rVV10": -0.52, "HSE06-D3(BJ)": -0.34, "rev-vdW-DF2": -0.39, "RPBE": -0.15}, "agreement": "The slab's 3 methods with dispersion agree on the sign, and span 0.18 eV, or 35% of r²SCAN+rVV10's value. RPBE, without dispersion, has the same sign as r²SCAN+rVV10."}, {"quantity": "reaction energy before anything leaves", "definition": "The energy of the path's end less that of the reactants apart.", "eV": {"r²SCAN+rVV10": -0.41, "CCSD(T) on a cluster": -0.21, "HSE06-D3(BJ)": -0.22, "rev-vdW-DF2": -0.2, "RPBE": 0.51, "ωB97M-V on a cluster": -0.3}, "agreement": "The slab's 3 methods with dispersion agree on the sign, and span 0.21 eV, or 51% of r²SCAN+rVV10's value. RPBE, without dispersion, has the opposite sign to r²SCAN+rVV10.", "zero_point_term_to_add_eV": {"r²SCAN+rVV10": 0.18}}, {"quantity": "desorption energy of what leaves", "definition": "The energy of the products apart less that of the path's end. It includes the surface's relaxation afterwards, and no barrier to it was searched for. In r²SCAN+rVV10 its surface after the step lies 0.43 eV above the lowest product found, so a better way to the gas may need up to that much less.", "eV": {"r²SCAN+rVV10": 0.32, "CCSD(T) on a cluster": 0.28, "HSE06-D3(BJ)": 0.28, "rev-vdW-DF2": 0.28, "RPBE": 0.07, "ωB97M-V on a cluster": 0.31}, "agreement": "The slab's 3 methods with dispersion agree on the sign, and span 0.04 eV, or 12% of r²SCAN+rVV10's value. RPBE, without dispersion, has the same sign as r²SCAN+rVV10.", "zero_point_term_to_add_eV": {"r²SCAN+rVV10": -0.06}}], "rate_constants": {"about": "log₁₀ of rates in s⁻¹ over one saddle at one site, by harmonic transition-state theory. Each takes its method's energies, and r²SCAN+rVV10's quantum vibrations of the atoms that the zero-point terms cover, with those under 50 cm⁻¹ raised to that. The spread is that of the methods with dispersion. It isn't the whole error, since tunnelling, other paths, anharmonic motion and the other atoms' entropy are left out. None is given where a barrier is too low for the theory, or from a molecule that the method binds by under 3kT. They haven't been checked against measurements, and aren't rates of growth or etching.", "tables": [{"of": "From the adsorbed complex over saddle 2. The molecule can desorb instead, so this doesn't rank gases by how readily they react.", "rates": [{"celsius": 25, "log10_per_second": {"r²SCAN+rVV10": -3.9, "CCSD(T) on a cluster": -5.1, "HSE06-D3(BJ)": -5.3, "rev-vdW-DF2": -3.0, "RPBE": -3.7, "ωB97M-V on a cluster": -3.6}, "spread_in_decades": 2.3}, {"celsius": 250, "log10_per_second": {"r²SCAN+rVV10": 3.1, "CCSD(T) on a cluster": 2.4, "HSE06-D3(BJ)": 2.3, "rev-vdW-DF2": 3.6, "RPBE": null, "ωB97M-V on a cluster": 3.3}, "spread_in_decades": 1.3}, {"celsius": 600, "log10_per_second": {"r²SCAN+rVV10": 6.9, "CCSD(T) on a cluster": 6.4, "HSE06-D3(BJ)": 6.4, "rev-vdW-DF2": 7.2, "RPBE": null, "ωB97M-V on a cluster": 7.0}, "spread_in_decades": 0.8}]}, {"of": "Backwards from the path's end over saddle 2. The molecule can desorb instead, so this doesn't rank gases by how readily they react.", "rates": [{"celsius": 25, "log10_per_second": {"r²SCAN+rVV10": 6.1, "CCSD(T) on a cluster": 4.9, "HSE06-D3(BJ)": 6.3, "rev-vdW-DF2": 8.5, "RPBE": null, "ωB97M-V on a cluster": 5.8}, "spread_in_decades": 3.6}, {"celsius": 250, "log10_per_second": {"r²SCAN+rVV10": 8.3, "CCSD(T) on a cluster": 7.6, "HSE06-D3(BJ)": 8.4, "rev-vdW-DF2": 9.7, "RPBE": null, "ωB97M-V on a cluster": 8.1}, "spread_in_decades": 2.1}, {"celsius": 600, "log10_per_second": {"r²SCAN+rVV10": 9.5, "CCSD(T) on a cluster": null, "HSE06-D3(BJ)": null, "rev-vdW-DF2": null, "RPBE": null, "ωB97M-V on a cluster": 9.3}}]}]}, "states": {"about": "All of these are r²SCAN+rVV10's, unless a key names another method. An atom's number is its place in the cell, and a bonded neighbour is any atom within about 1.3 times the sum of the covalent radii, which at a saddle can be a mere contact. Energies count from the surface before the step, with any arriving gas far away. An imaginary wavenumber is from DFT's curvature along a direction that the optimiser's model gave, so its size is roughly a lower limit. Stiff vibrations are the harmonic ones above 1300 cm⁻¹, of the atoms around the reacting bonds alone. A slab's gap and edges are those of the whole thin slab at its k-points, surface states and underside included, so they aren't the material's own. Where a molecule has no bound empty level, its LUMO is a state of its box. The dipole is the whole cell's, and is positive where its positive end is on top. Bader's charges are from VASP's smooth valence density, in basins that critic2 found, and in tests lay up to 0.23 e from those of our DFT code (about 6% of Si's, and 10% of H's). ", "in_order": [{"state": "the surface before the step", "is": "a minimum", "lengths_Å": {"Si85–N94": 1.73}, "stiff_vibrations_per_cm": [2215, 2216, 2221, 3538], "bonded_neighbours_Å": {"Si85": "H133 1.48, N99 1.71, N94 1.73, N79 1.73", "N94": "Si85 1.73, Si91 1.73, Si88 1.73"}, "bader_charges_e": {"Si85": 2.99, "N94": -2.33}, "gap_eV": {"r²SCAN+rVV10": 4.52, "HSE06-D3(BJ)": 4.92}, "band_edges_from_the_vacuum_eV": {"r²SCAN+rVV10": {"highest_filled": -5.15, "lowest_empty": -0.63}, "HSE06-D3(BJ)": {"highest_filled": -5.74, "lowest_empty": -0.82}}, "dipole_e_Å": -0.03}, {"state": "the first arriving gas", "is": "a molecule of HF", "lengths_Å": {"F142–H143": 0.92}, "stiff_vibrations_per_cm": [4055], "bonded_neighbours_Å": {"F142": "H143 0.92", "H143": "F142 0.92"}, "bader_charges_e": {"F142": -0.77, "H143": 0.77}, "homo_lumo_gap_eV": {"r²SCAN+rVV10": 9.72, "HSE06-D3(BJ)": 10.73}}, {"state": "the second arriving gas", "is": "a molecule of H₂O", "lengths_Å": {"O144–H145": 0.96}, "stiff_vibrations_per_cm": [1629, 3778, 3882], "bonded_neighbours_Å": {"O144": "H145 0.96, H146 0.96", "H145": "O144 0.96"}, "bader_charges_e": {"O144": -1.25, "H145": 0.62}, "homo_lumo_gap_eV": {"r²SCAN+rVV10": 7.19, "HSE06-D3(BJ)": 7.95}}, {"state": "the adsorbed complex", "is": "a minimum off the path, the lowest that was found with the gas whole, which may lie at another site", "energy_eV": -1.05, "lengths_Å": {"O144–H143": 1.54, "F142–H143": 0.97, "O144–H145": 0.97, "F142–H127": 2.0, "H145–N99": 2.26}, "stiff_vibrations_per_cm": [1646, 2213, 2227, 2268, 3023, 3485, 3619, 3671], "bonded_neighbours_Å": {"N99": "H132 1.02, Si85 1.73, Si72 1.74", "H127": "N103 1.02", "F142": "H143 0.97", "H143": "F142 0.97", "O144": "H146 0.97, H145 0.97", "H145": "O144 0.97"}, "bader_charges_e": {"N99": -1.97, "H127": 0.5, "F142": -0.82, "H143": 0.77, "O144": -1.27, "H145": 0.64, "sum over the atoms from the gas": -0.05}, "gap_eV": {"r²SCAN+rVV10": 4.58, "HSE06-D3(BJ)": 4.96}, "dipole_e_Å": -0.51}, {"state": "the path's start", "is": "a minimum", "energy_eV": -1.01, "lengths_Å": {"Si85–F142": 3.92, "O144–H143": 1.57, "N94–H145": 2.0, "F142–H143": 0.97, "O144–H145": 0.98, "Si85–N94": 1.75}}, {"state": "saddle 1", "is": "a saddle", "energy_eV": -0.17, "lengths_Å": {"Si85–F142": 2.47, "O144–H143": 1.05, "N94–H145": 1.08, "F142–H143": 1.37, "O144–H145": 1.63, "Si85–N94": 1.84}, "angles_deg": {"H143–F142–Si85": 107, "N94–Si85–F142": 80, "F142–H143–O144": 160, "H145–O144–H143": 77, "O144–H145–N94": 168, "Si85–N94–H145": 103}, "bonded_neighbours_Å": {"Si85": "H133 1.46, N99 1.69, N79 1.76, N94 1.84", "N94": "H145 1.08, Si88 1.81, Si91 1.83, Si85 1.84", "F142": "none", "H143": "O144 1.05", "O144": "H146 0.96, H143 1.05", "H145": "N94 1.08"}, "bader_charges_e": {"Si85": 2.97, "N94": -2.15, "F142": -0.82, "H143": 0.69, "O144": -1.32, "H145": 0.55}, "gap_eV": {"r²SCAN+rVV10": 4.58, "HSE06-D3(BJ)": 4.99}, "dipole_e_Å": -0.54}, {"state": "intermediate 1", "is": "a minimum", "energy_eV": -0.4, "lengths_Å": {"Si85–F142": 1.8, "O144–H143": 0.98, "N94–H145": 1.05, "F142–H143": 1.73, "O144–H145": 1.87, "Si85–N94": 1.88}}, {"state": "saddle 2", "is": "a saddle", "energy_eV": -0.1, "lengths_Å": {"Si85–F142": 1.72, "O144–H143": 0.97, "N94–H145": 1.03, "F142–H143": 1.86, "O144–H145": 2.12, "Si85–N94": 2.06}, "angles_deg": {"H143–F142–Si85": 96, "N94–Si85–F142": 130, "F142–H143–O144": 146, "H145–O144–H143": 103, "O144–H145–N94": 145, "Si85–N94–H145": 93}, "stiff_vibrations_per_cm": [1639, 2069, 2219, 2271, 3256, 3505, 3603, 3851], "bonded_neighbours_Å": {"Si85": "H133 1.50, F142 1.72, N99 1.76, N79 1.76, N94 2.06", "N94": "H145 1.03, Si91 1.81, Si88 1.81, Si85 2.06", "F142": "Si85 1.72", "H143": "O144 0.97", "O144": "H146 0.96, H143 0.97", "H145": "N94 1.03"}, "bader_charges_e": {"Si85": 3.04, "N94": -2.03, "F142": -0.88, "H143": 0.68, "O144": -1.32, "H145": 0.48}, "gap_eV": {"r²SCAN+rVV10": 4.41, "HSE06-D3(BJ)": 4.8}, "dipole_e_Å": 0.13}, {"state": "the path's end", "is": "a minimum", "energy_eV": -0.41, "lengths_Å": {"Si85–F142": 1.63, "O144–H143": 0.97, "N94–H145": 1.01, "F142–H143": 2.19, "O144–H145": 3.19, "Si85–N94": 3.01}, "stiff_vibrations_per_cm": [1628, 2207, 2233, 2246, 3498, 3529, 3731, 3867], "bonded_neighbours_Å": {"Si85": "H133 1.47, F142 1.63, N99 1.70, N79 1.72", "N94": "H145 1.01, Si91 1.71, Si88 1.72", "F142": "Si85 1.63", "H143": "O144 0.97", "O144": "H146 0.96, H143 0.97", "H145": "N94 1.01"}, "bader_charges_e": {"Si85": 3.03, "N94": -1.99, "F142": -0.88, "H143": 0.64, "O144": -1.29, "H145": 0.43}, "gap_eV": {"r²SCAN+rVV10": 4.42, "HSE06-D3(BJ)": 4.78}, "dipole_e_Å": 0.17}, {"state": "the surface after the step", "is": "a minimum", "lengths_Å": {"Si85–F142": 1.61, "N94–H145": 1.01, "Si85–N94": 3.06}, "stiff_vibrations_per_cm": [2212, 2219, 2221, 3519, 3542], "bonded_neighbours_Å": {"Si85": "H133 1.48, F142 1.61, N99 1.70, N79 1.72", "N94": "H145 1.01, Si91 1.71, Si88 1.72", "F142": "Si85 1.61", "H145": "N94 1.01"}, "bader_charges_e": {"Si85": 3.04, "N94": -2.0, "F142": -0.88, "H145": 0.43}, "gap_eV": {"r²SCAN+rVV10": 4.53, "HSE06-D3(BJ)": 4.95}, "band_edges_from_the_vacuum_eV": {"r²SCAN+rVV10": {"highest_filled": -5.21, "lowest_empty": -0.69}, "HSE06-D3(BJ)": {"highest_filled": -5.8, "lowest_empty": -0.86}}, "dipole_e_Å": -0.06}, {"state": "the leaving gas", "is": "a molecule of H₂O", "lengths_Å": {"O144–H143": 0.96}, "stiff_vibrations_per_cm": [1636, 3786, 3889], "bonded_neighbours_Å": {"H143": "O144 0.96", "O144": "H146 0.96, H143 0.96"}, "bader_charges_e": {"H143": 0.63, "O144": -1.25}, "homo_lumo_gap_eV": {"r²SCAN+rVV10": 7.19, "HSE06-D3(BJ)": 7.96}}]}, "structures": {"about": "Positions in Å of the reacting groups and the atoms that hold them, with the vacuum along +z. The minima and saddles are r²SCAN+rVV10's. The slab is periodic in its plane, so two bonded atoms may be printed a cell apart.", "the path's start": "N79 1.98 1.39 11.53; Si85 1.54 2.19 13.00; Si88 3.90 4.05 13.01; Si91 1.11 5.17 13.00; N94 2.18 3.80 13.22; N99 -0.16 2.37 12.95; H133 1.99 1.39 14.17; F142 -1.12 3.49 15.57; H143 -0.19 3.62 15.82; O144 1.35 3.77 16.06; H145 1.78 3.77 15.18; H146 1.73 3.03 16.55", "saddle 1": "N79 1.99 1.41 11.56; Si85 1.50 2.12 13.10; Si88 3.98 4.06 12.99; Si91 1.07 5.20 13.01; N94 2.21 3.80 13.31; N99 -0.16 2.35 12.93; H133 2.15 1.30 14.12; F142 0.58 2.69 15.31; H143 1.41 3.62 15.87; O144 2.17 4.35 15.95; H145 2.25 3.90 14.38; H146 2.81 4.02 16.59", "saddle 2": "N79 1.90 1.32 11.57; Si85 1.45 1.87 13.18; Si88 3.96 4.04 13.01; Si91 1.07 5.15 13.00; N94 2.19 3.78 13.35; N99 -0.12 2.59 12.89; H133 2.69 1.50 13.94; F142 0.70 0.86 14.35; H143 0.96 2.03 15.79; O144 1.14 2.94 16.05; H145 2.15 3.75 14.38; H146 1.46 2.90 16.96", "the path's end": "N79 1.80 1.19 11.55; Si85 1.06 1.36 13.10; Si88 3.99 4.07 13.06; Si91 1.12 5.24 13.05; N94 2.32 4.07 13.44; N99 -0.14 2.54 12.90; H133 2.05 1.55 14.17; F142 0.18 0.17 13.78; H143 -0.46 1.27 15.57; O144 -0.35 2.19 15.85; H145 2.04 3.38 14.12; H146 -0.31 2.16 16.81"}, "run_times": ["search for the lowest product with the learned potential PET-MAD and D3(BJ), 2 runs (143 to 146 atoms): 361 to 751 s each on 16 vCPUs (AMD EPYC, Intel Xeon).", "search for the step's paths with the learned potential PET-MAD and D3(BJ) (146 atoms): 4,993 s on 16 vCPUs (Intel Xeon).", "starts for a second search with the learned potential PET-MAD and D3(BJ) (146 atoms): 527 s on 8 vCPUs (AMD EPYC).", "searches for saddles and their ends with a learned potential, and not DFT (146 atoms): 126 s on one shared H100.", "single points on a second search's paths with the learned potential PET-MAD and D3(BJ) (146 atoms): 159 s on 4 vCPUs (AMD EPYC).", "first guesses at the step's saddles with the learned potential PET-MAD and D3(BJ) (143 atoms): 460 s on 16 vCPUs (AMD EPYC).", "relaxations with a learned potential, and not DFT (143 atoms): 42 s on one shared H100.", "checks of the proposed structures with the learned potential PET-MAD and D3(BJ) (143 atoms): 33 s on 8 vCPUs (AMD EPYC).", "search for adsorbed complexes with the learned potential PET-MAD and D3(BJ), 2 runs (146 atoms): 937 to 961 s each on 16 vCPUs (AMD EPYC, Intel Xeon).", "single points of a molecule or a capped cluster in HSE06-D3(BJ), ωB97M-V, r²SCAN+rVV10, in a triple-zeta basis, in PySCF, 9 runs (2 to 22 atoms): 10 to 176 s each on 8 vCPUs (AMD EPYC).", "CCSD(T) of a molecule or a capped cluster in a triple-zeta basis, with MP2 in a quadruple-zeta one, in PySCF, 4 runs (2 to 17 atoms): 6 to 176 s each on 8 vCPUs (AMD EPYC, Intel Xeon).", "CCSD(T) of a molecule or a capped cluster in a triple-zeta basis, with MP2 in a quadruple-zeta one, in PySCF, 5 runs (19 to 22 atoms): 343 to 716 s each on 16 vCPUs (AMD EPYC, Intel Xeon)."]}